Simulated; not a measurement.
{"formula": "Sc6Ga2CO", "space_group": "P4/mmm", "property": "electric field gradients and quadrupole couplings", "method": {"name": "r²SCAN", "program": "dft", "known_error": "In our tests on 74 crystals, 83 quadrupole couplings of various elements lay typically 10% from the measured ones, and within 25% four times in five, though small ones can be far off."}, "notes": ["The gradients are for atoms at rest. Vzz is the tensor's principal value of largest size. A coupling is the size of eQVzz/h, for the isotope's tabulated quadrupole moment Q (Stone, IAEA, INDC(NDS)-0833, 2021). A site's number counts its element's sites in the structure's order."], "caution": "Some of these results are doubtful; see the notes after them.", "values": {"sites": {"Sc1": {"Vzz_1e21_V_per_m2": -1.73, "asymmetry": 0.18, "isotope": "45Sc", "quadrupole_coupling_size_MHz": 9.2, "highest_NQR_line_MHz": 1.97}, "Sc2": {"Vzz_1e21_V_per_m2": -12.4, "asymmetry": 0.04, "isotope": "45Sc", "quadrupole_coupling_size_MHz": 66.0, "highest_NQR_line_MHz": 14.1}, "Sc3": {"Vzz_1e21_V_per_m2": -7.18, "asymmetry": 0.0, "isotope": "45Sc", "quadrupole_coupling_size_MHz": 38.2, "highest_NQR_line_MHz": 8.19}, "Ga": {"Vzz_1e21_V_per_m2": -0.25, "asymmetry": 0.0, "Vzz_axis": "along c", "isotope": "69Ga", "quadrupole_coupling_size_MHz": 1.02, "highest_NQR_line_MHz": 0.509}, "C": {"Vzz_1e21_V_per_m2": -0.18, "asymmetry": 0.0}, "O": {"Vzz_1e21_V_per_m2": -0.34, "asymmetry": 0.0, "isotope": "17O", "quadrupole_coupling_size_MHz": 0.211, "highest_NQR_line_MHz": 0.063}}}, "structure": {"cell": {"a": 4.404, "c": 8.801}, "sites": [["Sc", "2e", 0, 0.5, 0.5], ["Sc", "2f", 0, 0.5, 0], ["Sc", "2g", 0, 0, 0.2495], ["Ga", "2h", 0.5, 0.5, 0.2555], ["C", "1a", 0, 0, 0], ["O", "1b", 0, 0, 0.5]], "relaxed_in": "r²SCAN", "starting_structure": "a calculated one from the Alexandria database"}, "ground_state": {"method": "r²SCAN", "program": "dft", "energy_above_hull_meV_per_atom": 23, "magnetic_order": "none"}, "notes_on_the_results": {"notes": ["By Löwdin's projections, Ga's p orbital along the axis of Vzz holds 1.00 electrons, and the two across it 0.99 each on average. These counts move charge from anions to cations, so they compare only between sites with like neighbours, and to about 0.03 electron. In our tests an imbalance of under 0.2 electron followed the gradient poorly.", "At Sc1, Sc2, Sc3, C and O, a coarser mesh of k-points may change the gradient by up to a quarter, or by 0.04 × 10²¹ V/m² where it is small.", "The remaining notes are on the crystal's structure and ground state.", "The crystal lies 23 meV per atom above another structure of this formula, one built by analogy with a form of Sc₆Al₂CO, in space group Fm-3m."]}, "run_times": {"this_property": ["r²SCAN single point with electric field gradients (10 atoms, 2,366 k-points): 15 s on 16 vCPUs (AMD EPYC).", "r²SCAN single point with electric field gradients (10 atoms, 1,000 k-points): 24 s on 4 vCPUs (AMD EPYC).", "r²SCAN single point (10 atoms, 512 k-points): 19 s on 4 vCPUs (AMD EPYC).", "Together these used 6.9 vCPU-minutes."]}}